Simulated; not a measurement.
{"formula": "WTe2", "space_group": "P6_3/mmc", "property": "point defect", "of": {"defect": "Sb on Te's site"}, "method": {"name": "r²SCAN+rVV10 supercell at one k-point, searched from several starting structures in PBEsol, corrected for its size, and set against HSE06's band edges", "program": "VASP 6.6.1, with our DFT code for the band edges and the permittivity, and pydefect 0.10.1 for the correction", "known_error": "Twenty-four acceptors' levels were 0.26 eV from measured ones on average, and mostly too deep; formation energies were 0.5 eV off for Schottky and Frenkel pairs, nearly all in halides, and a like calculation of neutral oxygen vacancies was 0.8 eV off."}, "notes": ["Charges from +3 to −1 were calculated, in a supercell of 54 atoms whose images lie 10.6 Å apart. There, at one mean-value k-point, away from Γ, VASP relaxed 14 defect structures with PBEsol, and then, with r²SCAN+rVV10, the best at each charge that the defect held. A relaxation stops, often at its first step in the second functional, once it is predicted to gain under 4 meV more in the first or 8 meV in the second, and that gain is counted. One that runs out of steps may have up to 50 meV left. The size correction (after Kumagai and Oba) uses a static permittivity of 8.3 to 18.5 by axis.", "The remaining notes are on the crystal's structure and ground state.", "A real form can lie above another if it is made at high pressure or temperature. DFT can also misrank two forms, as r²SCAN puts rutile above anatase, and hcp Co above bcc.", "Without spin–orbit coupling, a narrow gap in r²SCAN+rVV10 of a compound of Sb, Te, Hg or Tl can be too wide as well as too narrow.", "With spin–orbit coupling a gap in r²SCAN+rVV10 is usually too narrow, so it needn't be nearer the real one than the gap without."], "caution": "Some of these results are doubtful; see the notes after them.", "values": {"host_band_gap_eV": 1.24, "stable_charges": [0, -1], "transition_levels": [{"charges": "0/-1", "above_valence_band_eV": 0.09, "below_conduction_band_eV": 1.15, "kind": "probably a shallow acceptor"}], "formation_energy_with_fermi_level_at_valence_band_top_eV": {"0": 1.5, "-1": 1.59}, "formation_energy_with_fermi_level_in_mid_gap_eV": 0.97, "growth_for_these_energies": {"favours_the_defect": "most", "chemical_potentials_from_elements_at_0_K_eV": {"Sb": -0.13, "Te": -0.13}, "in_equilibrium_with": ["elemental W", "solid Sb₂Te₃ from the Materials Project"]}, "unpaired_electrons": {"0": 1, "-1": 0}}, "structure": {"cell": {"a": 3.539, "c": 14.212}, "sites": [["W", "2c", "1/3", "2/3", 0.25], ["Te", "4f", "1/3", "2/3", 0.6234]], "relaxed_in": "r²SCAN+rVV10", "starting_structure": "a calculated one from the Materials Project"}, "ground_state": {"method": "r²SCAN+rVV10", "program": "our DFT code", "energy_above_hull_meV_per_atom": 30, "magnetic_order": "none"}, "notes_on_the_results": {"notes": ["Aligned by the mean electrostatic potential, HSE06's valence-band top lies 0.16 eV below r²SCAN+rVV10's, and its conduction-band bottom 0.11 eV above r²SCAN+rVV10's, whose gap is 0.97 eV with the supercell's settings. These values leave out spin–orbit coupling, which narrows the ground state's gap by 0.19 eV. Unless it is said below, a deep level stays put while those edges move, so its depth changes by that edge's shift.", "At a charge of 0 the hole has a wide orbital made of the band's own states, so that hole's energy is counted from the valence-band top, and moves with it from r²SCAN to HSE06.", "At a charge of −1, it has 3 W at 2.76 Å, where Te had 3 W at 2.72 Å. At a charge of 0, with one unpaired electron, it has 3 W at 2.74 Å, where Te had 3 W at 2.72 Å.", "With the Fermi level at the valence-band top, the formation energy is 1.55 eV at a charge of +1. By these runs that charge is never stable, and in a larger cell the defect may not keep it.", "The level (0/−1) is probably shallow, since nearly all of its depth is the correction for the cell's size. Only the nearest neighbours are listed, so longer bonds may be left out.", "The remaining notes are on the crystal's structure and ground state.", "The crystal lies 30 meV per atom above another structure of this formula, one from the Materials Project in space group Pmn2_1."]}, "run_times": {"this_property": ["Our DFT code, r²SCAN single point, 2 runs (6 atoms): 4 s (98 k-points) and 4 s (363 k-points) on 4 vCPUs (AMD EPYC 9R45).", "Our DFT code, r²SCAN single point with band energies, 4 runs (6 atoms): from 4 s (98 k-points, bands at 24 k-points) to 9 s (128 k-points, bands at 4 k-points) on 4 vCPUs, summing to 25 s.", "Our DFT code, HSE06 single point with band energies (6 atoms, 128 k-points, bands at 2 k-points): 77 s on 16 vCPUs (Intel Xeon).", "Our DFT code, r²SCAN DFPT Γ-point phonons, permittivity and Born charges with their ground state (6 atoms, 243 k-points, further k-points of its own for the field's response): 71 s on 4 vCPUs (AMD EPYC 9R45).", "pydefect, finite-size charge corrections, 14 runs: 2 to 3 s each on 4 vCPUs (Intel Xeon), summing to 29 s.", "Its runs, timed or not, include those on the perfect crystal, and any on an element, but not those behind its hull of competing phases."]}}